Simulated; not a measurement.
{"formula": "FeH10C8O12", "space_group": "P-1", "property": "relaxed structure and formation energy", "method": {"name": "r²SCAN+U+rVV10 (U = 2.5 eV on Fe)", "program": "dft", "known_error": "On molecular and organic crystals with hydrogen in our tests, none with a Hubbard U, it put 14 formation energies 0.1 eV per atom below their measured enthalpies, and made volumes 5% too small, on average. Its competing phases and elements may have used one too. Put on one zero, their energies agreed within 0.13 meV per atom in nine of ten, but about one magnetic run in fifty ended in another state."}, "notes": ["The hull is built from a list of measured and predicted phases of these elements, in the same method. Most of those were relaxed by a learned potential and then loosely by DFT, which in a few left the potential's cell as it was.", "The energies of the metals with a U, and of O₂, F₂ and Cl₂, each have a shift that is fitted to measured formation enthalpies.", "The formation energy leaves out zero-point energy, which matters with so much hydrogen.", "A label such as H1 counts that element's sites, in the structure's order.", "The formation energy is relative to Fe's fitted energy, H₂ molecules, graphite and O₂'s fitted energy.", "Our list of phases has no other structure of this formula, so none was compared.", "In our tests on oxides, the gap in r²SCAN with a U missed measured ones by 0.5 eV on average, and was about as often too wide as too narrow.", "r²SCAN+U+rVV10 can choose the wrong magnetic order, or give one to a crystal that really has none."], "caution": "Some of these results are doubtful; see the notes after them.", "values": {"formation_energy_eV_per_atom": -0.864, "energy_above_hull_meV_per_atom": 195, "band_gap_eV": 2.23, "gap_is_direct": false, "least_direct_gap_eV": 2.26, "density_g_per_cm3": 2.11, "volume_Å3_per_atom": 9.01, "magnetic_order": "ferromagnetic", "kind_of_order_is_decided_in_this_method": false, "net_moment_μB_per_formula_unit": 4.0, "dimensions_of_bonding": 2, "is_polar": false, "nearest_neighbours_Å": {"H–O": 0.98, "C–O": 1.23, "Fe–O": 2.06}, "neighbours": {"Fe": "6 O (2 at 2.06, 2 at 2.10 and 2 at 2.18 Å) [FeO₆ octahedron]", "H1 and H2": "2 O at 1.20 to 1.21 Å (180° apart)", "H3": "1 O at 0.98 Å, facing 1 O at 1.79 Å (O–H···O 151°)", "H4, H5 and H6": "1 O at 0.98 to 0.99 Å, facing 1 O at 1.66 to 1.74 Å (O–H···O 175 to 179°)", "C1, C2, C3 and C4": "1 O at 1.23 to 1.28 Å and 2 C at 1.44 to 1.48 Å", "O1": "1 C at 1.24 Å", "O2 and O4": "1 H at 1.20 to 1.21 Å and 1 C at 1.26 to 1.28 Å", "O3 and O6": "2 H at 0.98 to 0.99 Å (104 to 108° apart) and 1 Fe at 2.06 to 2.18 Å", "O5": "1 C at 1.23 Å and 1 Fe at 2.10 Å (C–O–Fe 163°)"}, "lowest_mixture_of_other_formulas": [{"formula": "H2O", "space_group": "R-3", "share_of_atoms": 0.484, "formation_energy_eV_per_atom": -1.085, "structure_is_from": "the Materials Project"}, {"formula": "CO2", "space_group": "Pa-3", "share_of_atoms": 0.194, "formation_energy_eV_per_atom": -1.419, "structure_is_from": "the Materials Project"}, {"formula": "FeCO3", "space_group": "C2/c", "share_of_atoms": 0.161, "formation_energy_eV_per_atom": -1.604, "structure_is_from": "the Materials Project"}, {"formula": "C", "share_of_atoms": 0.161}], "energy_above_that_mixture_meV_per_atom": 195}, "measured": ["Measured at 298 K: a = 5.158 Å, b = 7.411 Å, c = 8.782 Å, α = 66.85°, β = 77.11° and γ = 74.75° (Lee et al., Acta Crystallographica B, 1996; COD 2101643). The relaxed volume is 5.4% smaller. In the measured cell, the relaxed fractional coordinates put every atom within 0.13 Å of its measured place.", "Measured: volume 9.52 Å³/atom (298 K, diffraction)."], "structure": {"cell": {"a": 5.064, "b": 7.255, "c": 8.744, "alpha": 65.12, "beta": 76.65, "gamma": 75.45}, "sites": [["Fe", "1a", 0, 0, 0], ["H", "1b", 0, 0, 0.5], ["H", "1g", 0, 0.5, 0.5], ["H", "2i", 0.0998, 0.3822, 0.8551], ["H", "2i", 0.1837, 0.2981, 0.0358], ["H", "2i", 0.2339, 0.8301, 0.2807], ["H", "2i", 0.4635, 0.7833, 0.1375], ["C", "2i", 0.3287, 0.3173, 0.281], ["C", "2i", 0.365, 0.7973, 0.5667], ["C", "2i", 0.3693, 0.3327, 0.436], ["C", "2i", 0.3975, 0.818, 0.7201], ["O", "2i", 0.1408, 0.3794, 0.1929], ["O", "2i", 0.1829, 0.8749, 0.4664], ["O", "2i", 0.2024, 0.2607, 0.9362], ["O", "2i", 0.2269, 0.4152, 0.5374], ["O", "2i", 0.2648, 0.9172, 0.8067], ["O", "2i", 0.2624, 0.8084, 0.1744]], "relaxed_in": "r²SCAN+U+rVV10 (U = 2.5 eV on Fe)", "before_relaxation": {"source": "a measured one from the Crystallography Open Database", "space_group": "P-1", "cell": {"a": 5.158, "b": 7.411, "c": 8.782, "alpha": 66.85, "beta": 77.11, "gamma": 74.75}, "sites": [["Fe", "1a", 0, 0, 0], ["H", "1b", 0, 0, 0.5], ["H", "1g", 0, 0.5, 0.5], ["H", "2i", 0.096, 0.367, 0.854], ["H", "2i", 0.171, 0.29, 0.032], ["H", "2i", 0.227, 0.84, 0.274], ["H", "2i", 0.454, 0.773, 0.139], ["C", "2i", 0.3332, 0.3156, 0.2802], ["C", "2i", 0.3689, 0.7991, 0.5677], ["C", "2i", 0.3709, 0.3283, 0.4359], ["C", "2i", 0.3965, 0.8184, 0.7208], ["O", "2i", 0.1505, 0.3801, 0.1911], ["O", "2i", 0.1897, 0.8746, 0.4672], ["O", "2i", 0.1909, 0.2555, 0.9348], ["O", "2i", 0.2289, 0.4117, 0.5369], ["O", "2i", 0.2615, 0.9138, 0.8093], ["O", "2i", 0.2673, 0.8225, 0.1686]]}}, "notes_on_the_results": {"notes": ["DFT reaches this structure both by itself and after a learned potential has taken the relaxation's first steps. No distortion of lower symmetry was looked for, except any that an order of spins or orbitals brings, so the crystal may be unstable against one.", "Another state ties with parallel spins, which are shown by convention.", "The lowest orders that were compared lie within 1 meV per magnetic atom of each other, so in this method the crystal would order only below about 10 K, if at all, unless other pairs of spins couple more strongly.", "Its volume ends 5% smaller than in the measured structure from which it began. The calculation leaves out thermal and zero-point expansion.", "The strongest bonds, judged by their lengths, form layers, and the shortest contact between those is H–O at 1.66 Å. Between atoms other than H it is O–O at 2.65 Å.", "The magnetic order is undecided, since the lowest states are too close to rank with confidence.", "Occupations of the d shells' natural orbitals, out of 1 for each spin, with U = 2.5 eV on Fe: Fe, majority 1.00 × 3, 0.99 × 2 and minority 0.97, 0.11, 0.07, 0.03, 0.02.", "The electrons with a U may settle in several states, and this is the lowest that a search found in this cell.", "The band gap is indirect, from a point near k = (0.07, 0.33, −0.07) to the zone-boundary point k = (0.5, 0, 0.5). Both edges of the gap belong to the minority spin. The least direct gap within one spin lies at the zone-boundary point k = (0.5, 0, 0.5). Here k is in the reciprocal axes of the conventional cell."]}, "run_times": {"relaxation_and_ground_state": ["The learned potential PET-OMat, first guess at the structure, which DFT may not use (31 atoms): 13 s on 4 vCPUs (Intel Xeon).", "r²SCAN+U+rVV10 single point, 20 runs: from 7 s (31 atoms, 45 k-points, light settings) to 23 s (62 atoms, 20 k-points, spin-polarised, light settings) on 16 vCPUs (AMD EPYC), summing to 4.8 min.", "r²SCAN+U+rVV10 search for the lowest filling of the orbitals, 3 runs (31 atoms, 12 k-points, spin-polarised, light settings): 18 to 29 s each on 16 vCPUs (AMD EPYC), summing to 73 s.", "r²SCAN+U+rVV10 relaxation, 6 runs (spin-polarised): from 19 s (31 atoms, 45 k-points, 2 steps) to 66 s (62 atoms, 80 k-points, 2 steps) on 16 vCPUs (AMD EPYC), summing to 4.2 min.", "r²SCAN+U+rVV10 single point with band energies, 3 runs (31 atoms, 160 k-points, spin-polarised): from 25 s (bands at 30 k-points) to 43 s (bands at 142 k-points) on 16 vCPUs (AMD EPYC), summing to 1.8 min.", "Together these used 3.2 vCPU-hours."]}}